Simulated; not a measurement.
{"material": "amorphous Zr₀.₉Al₀.₁O₁.₁₉N₀.₅₁ on GaN", "family": "amorphous insulators on GaN and silicon carbide", "design": {"channel": "GaN", "host": "Zr", "guest": "Al", "share": 0.1, "nitrogen": 0.3}, "what": "one periodic stack of partly crystallised Zr₀.₉Al₀.₁O₁.₁₉N₀.₅₁ and GaN(0001), with two interfaces", "formula": "Al4Ga120Zr36H18N142O54", "method": "Quenched from the melt with the learned potential PET-MAD, and partly relaxed in r²SCAN with the channel's inner planes held. The barriers use this stack's line-up, HSE06 edges for the channel, and dielectric-dependent PBE0 edges for the vibrating glass. The channel is two mirrored halves, whose backs are capped with hydrogen and face each other across a gap.", "check_against_measurements": {"summary": "Barriers for holes were compared with 18 photoemission values from three groups, mostly of simple oxides on GaN. A change of insulator within one group's values was 0.63 eV off, against 1.03 eV for predicting no change, but among the metal oxides alone it was hardly better than predicting no change. Barriers for electrons failed the same check (1.6 eV off, no better than no change), and oxynitrides, the interface's own dipole and the other properties are unchecked.", "properties": {"barrier for holes": {"bar": "missed, with an error in a change of 0.63 eV, where 0.5 was allowed and predicting no change gives 1.03", "least_change_taken_as_resolved": "0.65 eV"}}, "failed": {"barrier for electrons": "an error in a change of 1.63 eV, against a bar of 0.50 and 1.60 for predicting no change"}}, "known_limit": "Against 12 measured cases on GaN and SiC, ten of this method's conduction edges were within about 0.8 eV, as often high as low. MgO's was about 3 eV too low, and that of an oxide of Al and Ti 1.5 eV too high. So a change in the barrier for electrons between insulators was no better than predicting none.", "caveats": ["By our own rule, a cell is partly crystallised if its cations' strongest Bragg peak is over half a perfect crystal's. Glassy ones have 0.15 to 0.4 of it, and some lie between.", "The hybrid's gaps of these glasses can miss those of real films by about 2 eV either way. Silica's is 9.9 eV against a measured 8.9 (Afanas'ev and Stesmans, 2000), and MgO's barriers on GaN are 2.3 eV for holes and 0.1 for electrons, against a measured 1.2 and 2.8 (Supardan and colleagues, 2019)."], "against_photoemission": "This very pair wasn't compared. In the check's ZrO₂ on GaN, the insulator's conduction edge over the channel's valence edge is 0.32 eV below one group's measured value, and the barrier for holes is 0.75 eV above one group's measured value. Nitrogen moves the valence edge, and this design may miss by another amount.", "quench_ps": 13.8, "partly_crystallised": true, "strongest_bragg_peak_of_the_cations": 0.533, "barriers_ev": {"electrons": 0.904, "holes": -0.234}, "r2scan_gap_at_one_k_point_ev": 1.905, "largest_force_left_ev_angstrom": 0.174, "structure_from_learned_potential": {"lattice_angstrom": [[9.567, 5.524, 0.0], [-9.567, 5.524, 0.0], [0.0, 0.0, 44.617]], "sites_fractional": [["Ga", 0.0042, 0.5077, 0.6316], ["Ga", 0.174, 0.8408, 0.6266], ["Ga", 0.0005, 0.0048, 0.6281], ["Ga", 0.1715, 0.339, 0.6317], ["Ga", 0.3384, 0.673, 0.6308], ["Ga", 0.3358, 0.1706, 0.6279], ["Ga", 0.5059, 0.5053, 0.6301], ["Ga", 0.6696, 0.8379, 0.6282], ["Ga", 0.5053, 0.0086, 0.6276], ["Ga", 0.6696, 0.3363, 0.6277], ["Ga", 0.8355, 0.6708, 0.6261], ["Ga", 0.8384, 0.1754, 0.6262], ["N", 0.1698, 0.6702, 0.6148], ["N", 0.3376, 0.0069, 0.6134], ["N", 0.1689, 0.1726, 0.6153], ["N", 0.3374, 0.504, 0.6163], ["N", 0.5033, 0.8388, 0.6149], ["N", 0.5028, 0.3375, 0.6148], ["N", 0.6691, 0.6717, 0.6137], ["N", 0.8353, 0.0054, 0.614], ["N", 0.6708, 0.172, 0.6131], ["N", 0.8371, 0.5031, 0.6146], ["N", 0.0045, 0.8401, 0.6142], ["N", 0.0084, 0.3434, 0.6155], ["Ga", 0.167, 0.6662, 0.571], ["Ga", 0.334, 0.001, 0.5699], ["Ga", 0.167, 0.1682, 0.571], ["Ga", 0.3337, 0.5004, 0.5717], ["Ga", 0.5, 0.8334, 0.5709], ["Ga", 0.5005, 0.3343, 0.5707], ["Ga", 0.6662, 0.6669, 0.5703], ["Ga", 0.8332, 0.0002, 0.5702], ["Ga", 0.6668, 0.1671, 0.5698], ["Ga", 0.8345, 0.4999, 0.5706], ["Ga", 0.0009, 0.8346, 0.5702], ["Ga", 0.0024, 0.3358, 0.5711], ["N", 0.0, 0.5, 0.5563], ["N", 0.1667, 0.8333, 0.5563], ["N", 0.0, 0.0, 0.5563], ["N", 0.1667, 0.3333, 0.5563], ["N", 0.3333, 0.6667, 0.5563], ["N", 0.3333, 0.1667, 0.5563], ["N", 0.5, 0.5, 0.5563], ["N", 0.6667, 0.8333, 0.5563], ["N", 0.5, 0.0, 0.5563], ["N", 0.6667, 0.3333, 0.5563], ["N", 0.8333, 0.6667, 0.5563], ["N", 0.8333, 0.1667, 0.5563], ["Ga", 0.0, 0.5, 0.5124], ["Ga", 0.1667, 0.8333, 0.5124], ["Ga", 0.0, 0.0, 0.5124], ["Ga", 0.1667, 0.3333, 0.5124], ["Ga", 0.3333, 0.6667, 0.5124], ["Ga", 0.3333, 0.1667, 0.5124], ["Ga", 0.5, 0.5, 0.5124], ["Ga", 0.6667, 0.8333, 0.5124], ["Ga", 0.5, 0.0, 0.5124], ["Ga", 0.6667, 0.3333, 0.5124], ["Ga", 0.8333, 0.6667, 0.5124], ["Ga", 0.8333, 0.1667, 0.5124], ["N", 0.1667, 0.6667, 0.4981], ["N", 0.3333, 1.0, 0.4981], ["N", 0.1667, 0.1667, 0.4981], ["N", 0.3333, 0.5, 0.4981], ["N", 0.5, 0.8333, 0.4981], ["N", 0.5, 0.3333, 0.4981], ["N", 0.6667, 0.6667, 0.4981], ["N", 0.8333, 1.0, 0.4981], ["N", 0.6667, 0.1667, 0.4981], ["N", 0.8333, 0.5, 0.4981], ["N", 0.0, 0.8333, 0.4981], ["N", 1.0, 0.3333, 0.4981], ["Ga", 0.1667, 0.6667, 0.4542], ["Ga", 0.3333, 1.0, 0.4542], ["Ga", 0.1667, 0.1667, 0.4542], ["Ga", 0.3333, 0.5, 0.4542], ["Ga", 0.5, 0.8333, 0.4542], ["Ga", 0.5, 0.3333, 0.4542], ["Ga", 0.6667, 0.6667, 0.4542], ["Ga", 0.8333, 1.0, 0.4542], ["Ga", 0.6667, 0.1667, 0.4542], ["Ga", 0.8333, 0.5, 0.4542], ["Ga", 0.0, 0.8333, 0.4542], ["Ga", 1.0, 0.3333, 0.4542], ["N", 0.0, 0.5, 0.4399], ["N", 0.1667, 0.8333, 0.4399], ["N", 0.0, 0.0, 0.4399], ["N", 0.1667, 0.3333, 0.4399], ["N", 0.3333, 0.6667, 0.4399], ["N", 0.3333, 0.1667, 0.4399], ["N", 0.5, 0.5, 0.4399], ["N", 0.6667, 0.8333, 0.4399], ["N", 0.5, 0.0, 0.4399], ["N", 0.6667, 0.3333, 0.4399], ["N", 0.8333, 0.6667, 0.4399], ["N", 0.8333, 0.1667, 0.4399], ["Ga", 0.0, 0.5, 0.396], ["Ga", 0.1667, 0.8333, 0.396], ["Ga", 0.0, 0.0, 0.396], ["Ga", 0.1667, 0.3333, 0.396], ["Ga", 0.3333, 0.6667, 0.396], ["Ga", 0.3333, 0.1667, 0.396], ["Ga", 0.5, 0.5, 0.396], ["Ga", 0.6667, 0.8333, 0.396], ["Ga", 0.5, 0.0, 0.396], ["Ga", 0.6667, 0.3333, 0.396], ["Ga", 0.8333, 0.6667, 0.396], ["Ga", 0.8333, 0.1667, 0.396], ["N", 0.1667, 0.6667, 0.3817], ["N", 0.3333, 1.0, 0.3817], ["N", 0.1667, 0.1667, 0.3817], ["N", 0.3333, 0.5, 0.3817], ["N", 0.5, 0.8333, 0.3817], ["N", 0.5, 0.3333, 0.3817], ["N", 0.6667, 0.6667, 0.3817], ["N", 0.8333, 1.0, 0.3817], ["N", 0.6667, 0.1667, 0.3817], ["N", 0.8333, 0.5, 0.3817], ["N", 0.0, 0.8333, 0.3817], ["N", 1.0, 0.3333, 0.3817], ["H", 0.3333, 1.0, 0.3588], ["H", 0.1667, 0.1667, 0.3588], ["H", 0.3333, 0.5, 0.3588], ["H", 0.5, 0.8333, 0.3588], ["H", 0.6667, 0.6667, 0.3588], ["H", 0.6667, 0.1667, 0.3588], ["H", 0.8333, 0.5, 0.3588], ["H", 0.0, 0.8333, 0.3588], ["H", 1.0, 0.3333, 0.3588], ["Ga", 0.998, 0.4975, 0.0023], ["Ga", 0.1614, 0.8308, 0.0002], ["Ga", 0.9953, 0.9997, 0.9964], ["Ga", 0.1654, 0.3308, 0.0011], ["Ga", 0.332, 0.6647, 0.001], ["Ga", 0.3337, 0.1643, 0.9992], ["Ga", 0.4947, 0.4895, 0.0052], ["Ga", 0.6602, 0.8272, 0.0015], ["Ga", 0.4966, 0.9916, 0.9991], ["Ga", 0.6694, 0.3344, 0.9987], ["Ga", 0.8324, 0.6692, 0.0025], ["Ga", 0.8313, 0.1647, 0.0], ["N", 0.1652, 0.6665, 0.0145], ["N", 0.332, 0.9956, 0.0134], ["N", 0.1643, 0.1629, 0.0134], ["N", 0.33, 0.4975, 0.0155], ["N", 0.497, 0.83, 0.0152], ["N", 0.5004, 0.3244, 0.0158], ["N", 0.6628, 0.6633, 0.016], ["N", 0.8289, 0.9955, 0.0133], ["N", 0.662, 0.1629, 0.0127], ["N", 0.8324, 0.5009, 0.0144], ["N", 0.9989, 0.8369, 0.0144], ["N", 0.9977, 0.3294, 0.0151], ["Ga", 0.1668, 0.6673, 0.0584], ["Ga", 0.3336, 0.9997, 0.0577], ["Ga", 0.1663, 0.1656, 0.0576], ["Ga", 0.3323, 0.4997, 0.0591], ["Ga", 0.4998, 0.8333, 0.0587], ["Ga", 0.5002, 0.3309, 0.0589], ["Ga", 0.6667, 0.667, 0.0593], ["Ga", 0.8337, 0.9996, 0.0577], ["Ga", 0.6657, 0.1661, 0.0575], ["Ga", 0.8327, 0.4997, 0.0585], ["Ga", 0.0006, 0.835, 0.0582], ["Ga", 0.9998, 0.3324, 0.0587], ["N", 0.0, 0.5, 0.0726], ["N", 0.1667, 0.8333, 0.0726], ["N", 0.0, 0.0, 0.0726], ["N", 0.1667, 0.3333, 0.0726], ["N", 0.3333, 0.6667, 0.0726], ["N", 0.3333, 0.1667, 0.0726], ["N", 0.5, 0.5, 0.0726], ["N", 0.6667, 0.8333, 0.0726], ["N", 0.5, 0.0, 0.0726], ["N", 0.6667, 0.3333, 0.0726], ["N", 0.8333, 0.6667, 0.0726], ["N", 0.8333, 0.1667, 0.0726], ["Ga", 0.0, 0.5, 0.1164], ["Ga", 0.1667, 0.8333, 0.1164], ["Ga", 0.0, 0.0, 0.1164], ["Ga", 0.1667, 0.3333, 0.1164], ["Ga", 0.3333, 0.6667, 0.1164], ["Ga", 0.3333, 0.1667, 0.1164], ["Ga", 0.5, 0.5, 0.1164], ["Ga", 0.6667, 0.8333, 0.1164], ["Ga", 0.5, 0.0, 0.1164], ["Ga", 0.6667, 0.3333, 0.1164], ["Ga", 0.8333, 0.6667, 0.1164], ["Ga", 0.8333, 0.1667, 0.1164], ["N", 0.1667, 0.6667, 0.1308], ["N", 0.3333, 1.0, 0.1308], ["N", 0.1667, 0.1667, 0.1308], ["N", 0.3333, 0.5, 0.1308], ["N", 0.5, 0.8333, 0.1308], ["N", 0.5, 0.3333, 0.1308], ["N", 0.6667, 0.6667, 0.1308], ["N", 0.8333, 1.0, 0.1308], ["N", 0.6667, 0.1667, 0.1308], ["N", 0.8333, 0.5, 0.1308], ["N", 0.0, 0.8333, 0.1308], ["N", 1.0, 0.3333, 0.1308], ["Ga", 0.1667, 0.6667, 0.1746], ["Ga", 0.3333, 1.0, 0.1746], ["Ga", 0.1667, 0.1667, 0.1746], ["Ga", 0.3333, 0.5, 0.1746], ["Ga", 0.5, 0.8333, 0.1746], ["Ga", 0.5, 0.3333, 0.1746], ["Ga", 0.6667, 0.6667, 0.1746], ["Ga", 0.8333, 1.0, 0.1746], ["Ga", 0.6667, 0.1667, 0.1746], ["Ga", 0.8333, 0.5, 0.1746], ["Ga", 0.0, 0.8333, 0.1746], ["Ga", 1.0, 0.3333, 0.1746], ["N", 0.0, 0.5, 0.189], ["N", 0.1667, 0.8333, 0.189], ["N", 0.0, 0.0, 0.189], ["N", 0.1667, 0.3333, 0.189], ["N", 0.3333, 0.6667, 0.189], ["N", 0.3333, 0.1667, 0.189], ["N", 0.5, 0.5, 0.189], ["N", 0.6667, 0.8333, 0.189], ["N", 0.5, 0.0, 0.189], ["N", 0.6667, 0.3333, 0.189], ["N", 0.8333, 0.6667, 0.189], ["N", 0.8333, 0.1667, 0.189], ["Ga", 0.0, 0.5, 0.2328], ["Ga", 0.1667, 0.8333, 0.2328], ["Ga", 0.0, 0.0, 0.2328], ["Ga", 0.1667, 0.3333, 0.2328], ["Ga", 0.3333, 0.6667, 0.2328], ["Ga", 0.3333, 0.1667, 0.2328], ["Ga", 0.5, 0.5, 0.2328], ["Ga", 0.6667, 0.8333, 0.2328], ["Ga", 0.5, 0.0, 0.2328], ["Ga", 0.6667, 0.3333, 0.2328], ["Ga", 0.8333, 0.6667, 0.2328], ["Ga", 0.8333, 0.1667, 0.2328], ["N", 0.1667, 0.6667, 0.2472], ["N", 0.3333, 1.0, 0.2472], ["N", 0.1667, 0.1667, 0.2472], ["N", 0.3333, 0.5, 0.2472], ["N", 0.5, 0.8333, 0.2472], ["N", 0.5, 0.3333, 0.2472], ["N", 0.6667, 0.6667, 0.2472], ["N", 0.8333, 1.0, 0.2472], ["N", 0.6667, 0.1667, 0.2472], ["N", 0.8333, 0.5, 0.2472], ["N", 0.0, 0.8333, 0.2472], ["N", 1.0, 0.3333, 0.2472], ["H", 0.3333, 1.0, 0.2701], ["H", 0.1667, 0.1667, 0.2701], ["H", 0.3333, 0.5, 0.2701], ["H", 0.5, 0.8333, 0.2701], ["H", 0.6667, 0.6667, 0.2701], ["H", 0.6667, 0.1667, 0.2701], ["H", 0.8333, 0.5, 0.2701], ["H", 0.0, 0.8333, 0.2701], ["H", 1.0, 0.3333, 0.2701], ["Zr", 0.6671, 0.6515, 0.8151], ["O", 0.6244, 0.0251, 0.85], ["O", 0.6091, 0.5636, 0.9154], ["O", 0.5428, 0.521, 0.6706], ["Zr", 0.3692, 0.8611, 0.8067], ["Zr", 0.1151, 0.1412, 0.8076], ["N", 0.4167, 0.683, 0.9014], ["O", 0.4653, 0.9337, 0.9569], ["Zr", 0.2841, 0.5339, 0.8131], ["N", 0.4716, 0.5816, 0.7924], ["O", 0.0354, 0.1916, 0.9025], ["N", 0.999, 0.5171, 0.6759], ["O", 0.7002, 0.3753, 0.7252], ["O", 0.1793, 0.7073, 0.7182], ["Al", 0.1703, 0.5013, 0.9461], ["O", 0.3426, 0.2488, 0.7284], ["O", 0.0919, 0.9846, 0.78], ["O", 0.3247, 0.5428, 0.7342], ["O", 0.3316, 0.1743, 0.6703], ["Zr", 0.334, 0.9874, 0.9347], ["O", 0.0132, 0.4895, 0.9612], ["O", 0.4923, 0.1465, 0.9109], ["N", 0.8246, 0.2474, 0.898], ["N", 0.4695, 0.0667, 0.7873], ["Zr", 0.2322, 0.9795, 0.864], ["N", 0.5824, 0.569, 0.7352], ["N", 0.7494, 0.8702, 0.8358], ["Zr", 0.0211, 0.7107, 0.6915], ["O", 0.8818, 0.7118, 0.7237], ["Zr", 0.9353, 0.9081, 0.7494], ["Zr", 0.758, 0.5972, 0.8815], ["O", 0.1665, 0.0036, 0.9092], ["O", 0.7432, 0.8595, 0.7264], ["N", 0.2374, 0.4494, 0.857], ["N", 0.1931, 0.8046, 0.8387], ["N", 0.6099, 0.4407, 0.7896], ["Zr", 0.5958, 0.0513, 0.7525], ["O", 0.1093, 0.4898, 0.9099], ["O", 0.1759, 0.3487, 0.9586], ["O", 0.1465, 0.8421, 0.9581], ["O", 0.8404, 0.1889, 0.6679], ["N", 0.0158, 0.5231, 0.8604], ["Zr", 0.0227, 0.3396, 0.8697], ["Zr", 0.8304, 0.3367, 0.6964], ["Al", 0.6442, 0.641, 0.9505], ["O", 0.6877, 0.3129, 0.8398], ["O", 0.8695, 0.8237, 0.8925], ["Al", 0.9062, 0.8715, 0.8521], ["N", 0.0845, 0.0162, 0.8453], ["O", 0.4212, 0.128, 0.8511], ["O", 0.5194, 0.4785, 0.965], ["O", 0.1016, 0.5299, 0.8017], ["O", 0.6127, 0.7776, 0.9599], ["O", 0.942, 0.6026, 0.7762], ["Zr", 0.1585, 0.1429, 0.6986], ["O", 0.1237, 0.9634, 0.7224], ["Zr", 0.1713, 0.1805, 0.9324], ["Zr", 0.9849, 0.835, 0.9315], ["Zr", 0.824, 0.0298, 0.6955], ["N", 0.5795, 0.6033, 0.859], ["Zr", 0.004, 0.6306, 0.8256], ["O", 0.8258, 0.1686, 0.9591], ["O", 0.1865, 0.3441, 0.7854], ["O", 0.6687, 0.3173, 0.6696], ["N", 0.9897, 0.0101, 0.9529], ["O", 0.6923, 0.8437, 0.6701], ["O", 0.3231, 0.6526, 0.959], ["O", 0.2169, 0.8396, 0.7742], ["N", 0.339, 0.6859, 0.6732], ["Zr", 0.5224, 0.3348, 0.9317], ["Zr", 0.9405, 0.2343, 0.7553], ["O", 0.6876, 0.3938, 0.8976], ["Zr", 0.2892, 0.0467, 0.7602], ["Zr", 0.403, 0.4017, 0.7652], ["Zr", 0.3716, 0.8678, 0.6946], ["O", 0.2822, 0.8566, 0.8975], ["O", 0.9535, 0.1979, 0.835], ["Zr", 0.7678, 0.0516, 0.8156], ["O", 0.5986, 0.9063, 0.7836], ["N", 0.396, 0.7369, 0.8403], ["Zr", 0.2338, 0.6714, 0.8744], ["O", 0.4966, 0.0276, 0.6686], ["O", 0.8188, 0.7024, 0.9615], ["Zr", 0.633, 0.1939, 0.8749], ["N", 0.345, 0.1675, 0.9565], ["O", 0.3332, 0.7007, 0.7785], ["N", 0.4389, 0.0648, 0.7256], ["N", 0.776, 0.1556, 0.7243], ["Zr", 0.4078, 0.506, 0.8853], ["O", 0.0182, 0.4277, 0.7339], ["O", 0.7017, 0.3621, 0.9566], ["Zr", 0.5231, 0.7164, 0.7536], ["Zr", 0.686, 0.6752, 0.6947], ["Zr", 0.8368, 0.0876, 0.9221], ["Zr", 0.7449, 0.5418, 0.755], ["Zr", 0.5195, 0.2446, 0.811], ["O", 0.1857, 0.8521, 0.6689], ["Zr", 0.8722, 0.4281, 0.9245], ["O", 0.9949, 0.0274, 0.6699], ["O", 0.6433, 0.9274, 0.9095], ["O", 0.9171, 0.6259, 0.9135], ["Zr", 0.1279, 0.629, 0.7613], ["O", 0.3537, 0.3225, 0.9078], ["O", 0.4987, 0.8607, 0.7277], ["Al", 0.4871, 0.7959, 0.9364], ["O", 0.1772, 0.3402, 0.6755], ["O", 0.8481, 0.6833, 0.6678], ["N", 0.3283, 0.2132, 0.7926], ["O", 0.9202, 0.0642, 0.7836], ["Zr", 0.5785, 0.8206, 0.866], ["N", 0.9973, 0.1167, 0.7266], ["O", 0.7715, 0.1904, 0.7822], ["Zr", 0.495, 0.2309, 0.6993], ["N", 0.854, 0.6826, 0.8405], ["O", 0.7838, 0.7457, 0.7769], ["Zr", 0.2055, 0.5203, 0.6979]]}, "structure_after_r2scan": {"lattice_angstrom": [[9.567, 5.524, 0.0], [-9.567, 5.524, 0.0], [0.0, 0.0, 44.617]], "sites_fractional": [["Ga", 0.0031, 0.5067, 0.6316], ["Ga", 0.1732, 0.8399, 0.6266], ["Ga", 0.9996, 0.0037, 0.6281], ["Ga", 0.171, 0.338, 0.6319], ["Ga", 0.3377, 0.6724, 0.631], ["Ga", 0.3369, 0.1706, 0.6291], ["Ga", 0.506, 0.5027, 0.6307], ["Ga", 0.6685, 0.8354, 0.628], ["Ga", 0.5066, 0.0038, 0.6265], ["Ga", 0.6667, 0.3329, 0.628], ["Ga", 0.8345, 0.6686, 0.6263], ["Ga", 0.8378, 0.1741, 0.626], ["N", 0.1688, 0.6698, 0.6146], ["N", 0.3387, 0.0068, 0.6138], ["N", 0.1693, 0.1714, 0.6155], ["N", 0.338, 0.5029, 0.6165], ["N", 0.5028, 0.834, 0.6138], ["N", 0.5021, 0.336, 0.6146], ["N", 0.6682, 0.6691, 0.6138], ["N", 0.8344, 0.0039, 0.6138], ["N", 0.6706, 0.171, 0.6127], ["N", 0.8348, 0.5004, 0.6146], ["N", 0.0034, 0.8387, 0.6141], ["N", 0.0083, 0.3423, 0.6153], ["Ga", 0.1668, 0.6661, 0.5711], ["Ga", 0.3341, 0.0014, 0.5703], ["Ga", 0.1674, 0.1682, 0.5713], ["Ga", 0.334, 0.5004, 0.5721], ["Ga", 0.4998, 0.8324, 0.5706], ["Ga", 0.5003, 0.334, 0.571], ["Ga", 0.666, 0.6665, 0.5705], ["Ga", 0.833, 0.0, 0.5703], ["Ga", 0.667, 0.1673, 0.5698], ["Ga", 0.8341, 0.4994, 0.5709], ["Ga", 0.0006, 0.8343, 0.5704], ["Ga", 0.0026, 0.3359, 0.5713], ["N", 0.0, 0.5, 0.5563], ["N", 0.1667, 0.8333, 0.5563], ["N", 0.0, 0.0, 0.5563], ["N", 0.1667, 0.3333, 0.5563], ["N", 0.3333, 0.6667, 0.5563], ["N", 0.3333, 0.1667, 0.5563], ["N", 0.5, 0.5, 0.5563], ["N", 0.6667, 0.8333, 0.5563], ["N", 0.5, 0.0, 0.5563], ["N", 0.6667, 0.3333, 0.5563], ["N", 0.8333, 0.6667, 0.5563], ["N", 0.8333, 0.1667, 0.5563], ["Ga", 0.0, 0.5, 0.5124], ["Ga", 0.1667, 0.8333, 0.5124], ["Ga", 0.0, 0.0, 0.5124], ["Ga", 0.1667, 0.3333, 0.5124], ["Ga", 0.3333, 0.6667, 0.5124], ["Ga", 0.3333, 0.1667, 0.5124], ["Ga", 0.5, 0.5, 0.5124], ["Ga", 0.6667, 0.8333, 0.5124], ["Ga", 0.5, 0.0, 0.5124], ["Ga", 0.6667, 0.3333, 0.5124], ["Ga", 0.8333, 0.6667, 0.5124], ["Ga", 0.8333, 0.1667, 0.5124], ["N", 0.1667, 0.6667, 0.4981], ["N", 0.3333, 1.0, 0.4981], ["N", 0.1667, 0.1667, 0.4981], ["N", 0.3333, 0.5, 0.4981], ["N", 0.5, 0.8333, 0.4981], ["N", 0.5, 0.3333, 0.4981], ["N", 0.6667, 0.6667, 0.4981], ["N", 0.8333, 1.0, 0.4981], ["N", 0.6667, 0.1667, 0.4981], ["N", 0.8333, 0.5, 0.4981], ["N", 0.0, 0.8333, 0.4981], ["N", 1.0, 0.3333, 0.4981], ["Ga", 0.1667, 0.6667, 0.4542], ["Ga", 0.3333, 1.0, 0.4542], ["Ga", 0.1667, 0.1667, 0.4542], ["Ga", 0.3333, 0.5, 0.4542], ["Ga", 0.5, 0.8333, 0.4542], ["Ga", 0.5, 0.3333, 0.4542], ["Ga", 0.6667, 0.6667, 0.4542], ["Ga", 0.8333, 1.0, 0.4542], ["Ga", 0.6667, 0.1667, 0.4542], ["Ga", 0.8333, 0.5, 0.4542], ["Ga", 0.0, 0.8333, 0.4542], ["Ga", 1.0, 0.3333, 0.4542], ["N", 0.0, 0.5, 0.4399], ["N", 0.1667, 0.8333, 0.4399], ["N", 0.0, 0.0, 0.4399], ["N", 0.1667, 0.3333, 0.4399], ["N", 0.3333, 0.6667, 0.4399], ["N", 0.3333, 0.1667, 0.4399], ["N", 0.5, 0.5, 0.4399], ["N", 0.6667, 0.8333, 0.4399], ["N", 0.5, 0.0, 0.4399], ["N", 0.6667, 0.3333, 0.4399], ["N", 0.8333, 0.6667, 0.4399], ["N", 0.8333, 0.1667, 0.4399], ["Ga", 0.0, 0.5, 0.396], ["Ga", 0.1667, 0.8333, 0.396], ["Ga", 0.0, 0.0, 0.396], ["Ga", 0.1667, 0.3333, 0.396], ["Ga", 0.3333, 0.6667, 0.396], ["Ga", 0.3333, 0.1667, 0.396], ["Ga", 0.5, 0.5, 0.396], ["Ga", 0.6667, 0.8333, 0.396], ["Ga", 0.5, 0.0, 0.396], ["Ga", 0.6667, 0.3333, 0.396], ["Ga", 0.8333, 0.6667, 0.396], ["Ga", 0.8333, 0.1667, 0.396], ["N", 0.1667, 0.6667, 0.3817], ["N", 0.3333, 1.0, 0.3817], ["N", 0.1667, 0.1667, 0.3817], ["N", 0.3333, 0.5, 0.3817], ["N", 0.5, 0.8333, 0.3817], ["N", 0.5, 0.3333, 0.3817], ["N", 0.6667, 0.6667, 0.3817], ["N", 0.8333, 1.0, 0.3817], ["N", 0.6667, 0.1667, 0.3817], ["N", 0.8333, 0.5, 0.3817], ["N", 0.0, 0.8333, 0.3817], ["N", 1.0, 0.3333, 0.3817], ["H", 0.3333, 1.0, 0.3588], ["H", 0.1667, 0.1667, 0.3588], ["H", 0.3333, 0.5, 0.3588], ["H", 0.5, 0.8333, 0.3588], ["H", 0.6667, 0.6667, 0.3588], ["H", 0.6667, 0.1667, 0.3588], ["H", 0.8333, 0.5, 0.3588], ["H", 0.0, 0.8333, 0.3588], ["H", 1.0, 0.3333, 0.3588], ["Ga", 0.9977, 0.4969, 0.0023], ["Ga", 0.1603, 0.8298, 0.0], ["Ga", 0.9936, 0.9987, 0.9956], ["Ga", 0.1647, 0.3304, 0.0006], ["Ga", 0.3312, 0.6642, 0.0008], ["Ga", 0.3333, 0.1634, 0.9988], ["Ga", 0.4941, 0.489, 0.0046], ["Ga", 0.6596, 0.8259, 0.001], ["Ga", 0.4962, 0.9908, 0.9989], ["Ga", 0.6686, 0.3333, 0.9988], ["Ga", 0.8316, 0.6684, 0.0021], ["Ga", 0.8308, 0.1647, 0.9997], ["N", 0.1649, 0.6661, 0.0147], ["N", 0.3315, 0.9945, 0.0134], ["N", 0.1635, 0.1624, 0.0131], ["N", 0.3297, 0.4969, 0.0154], ["N", 0.4968, 0.8291, 0.015], ["N", 0.5001, 0.3243, 0.0157], ["N", 0.6623, 0.6625, 0.0159], ["N", 0.8277, 0.995, 0.0132], ["N", 0.6615, 0.162, 0.0129], ["N", 0.8322, 0.5005, 0.0145], ["N", 0.998, 0.8362, 0.0142], ["N", 0.9974, 0.3288, 0.0152], ["Ga", 0.1667, 0.6674, 0.0583], ["Ga", 0.3335, 0.9996, 0.0575], ["Ga", 0.166, 0.1655, 0.0572], ["Ga", 0.3322, 0.4996, 0.0588], ["Ga", 0.4997, 0.8333, 0.0585], ["Ga", 0.5001, 0.3309, 0.0587], ["Ga", 0.6665, 0.6668, 0.0591], ["Ga", 0.8336, 0.9995, 0.0574], ["Ga", 0.6656, 0.1659, 0.0574], ["Ga", 0.8327, 0.4999, 0.0584], ["Ga", 0.0003, 0.835, 0.0579], ["Ga", 0.9998, 0.3323, 0.0585], ["N", 0.0, 0.5, 0.0726], ["N", 0.1667, 0.8333, 0.0726], ["N", 0.0, 0.0, 0.0726], ["N", 0.1667, 0.3333, 0.0726], ["N", 0.3333, 0.6667, 0.0726], ["N", 0.3333, 0.1667, 0.0726], ["N", 0.5, 0.5, 0.0726], ["N", 0.6667, 0.8333, 0.0726], ["N", 0.5, 0.0, 0.0726], ["N", 0.6667, 0.3333, 0.0726], ["N", 0.8333, 0.6667, 0.0726], ["N", 0.8333, 0.1667, 0.0726], ["Ga", 0.0, 0.5, 0.1164], ["Ga", 0.1667, 0.8333, 0.1164], ["Ga", 0.0, 0.0, 0.1164], ["Ga", 0.1667, 0.3333, 0.1164], ["Ga", 0.3333, 0.6667, 0.1164], ["Ga", 0.3333, 0.1667, 0.1164], ["Ga", 0.5, 0.5, 0.1164], ["Ga", 0.6667, 0.8333, 0.1164], ["Ga", 0.5, 0.0, 0.1164], ["Ga", 0.6667, 0.3333, 0.1164], ["Ga", 0.8333, 0.6667, 0.1164], ["Ga", 0.8333, 0.1667, 0.1164], ["N", 0.1667, 0.6667, 0.1308], ["N", 0.3333, 1.0, 0.1308], ["N", 0.1667, 0.1667, 0.1308], ["N", 0.3333, 0.5, 0.1308], ["N", 0.5, 0.8333, 0.1308], ["N", 0.5, 0.3333, 0.1308], ["N", 0.6667, 0.6667, 0.1308], ["N", 0.8333, 1.0, 0.1308], ["N", 0.6667, 0.1667, 0.1308], ["N", 0.8333, 0.5, 0.1308], ["N", 0.0, 0.8333, 0.1308], ["N", 1.0, 0.3333, 0.1308], ["Ga", 0.1667, 0.6667, 0.1746], ["Ga", 0.3333, 1.0, 0.1746], ["Ga", 0.1667, 0.1667, 0.1746], ["Ga", 0.3333, 0.5, 0.1746], ["Ga", 0.5, 0.8333, 0.1746], ["Ga", 0.5, 0.3333, 0.1746], ["Ga", 0.6667, 0.6667, 0.1746], ["Ga", 0.8333, 1.0, 0.1746], ["Ga", 0.6667, 0.1667, 0.1746], ["Ga", 0.8333, 0.5, 0.1746], ["Ga", 0.0, 0.8333, 0.1746], ["Ga", 1.0, 0.3333, 0.1746], ["N", 0.0, 0.5, 0.189], ["N", 0.1667, 0.8333, 0.189], ["N", 0.0, 0.0, 0.189], ["N", 0.1667, 0.3333, 0.189], ["N", 0.3333, 0.6667, 0.189], ["N", 0.3333, 0.1667, 0.189], ["N", 0.5, 0.5, 0.189], ["N", 0.6667, 0.8333, 0.189], ["N", 0.5, 0.0, 0.189], ["N", 0.6667, 0.3333, 0.189], ["N", 0.8333, 0.6667, 0.189], ["N", 0.8333, 0.1667, 0.189], ["Ga", 0.0, 0.5, 0.2328], ["Ga", 0.1667, 0.8333, 0.2328], ["Ga", 0.0, 0.0, 0.2328], ["Ga", 0.1667, 0.3333, 0.2328], ["Ga", 0.3333, 0.6667, 0.2328], ["Ga", 0.3333, 0.1667, 0.2328], ["Ga", 0.5, 0.5, 0.2328], ["Ga", 0.6667, 0.8333, 0.2328], ["Ga", 0.5, 0.0, 0.2328], ["Ga", 0.6667, 0.3333, 0.2328], ["Ga", 0.8333, 0.6667, 0.2328], ["Ga", 0.8333, 0.1667, 0.2328], ["N", 0.1667, 0.6667, 0.2472], ["N", 0.3333, 1.0, 0.2472], ["N", 0.1667, 0.1667, 0.2472], ["N", 0.3333, 0.5, 0.2472], ["N", 0.5, 0.8333, 0.2472], ["N", 0.5, 0.3333, 0.2472], ["N", 0.6667, 0.6667, 0.2472], ["N", 0.8333, 1.0, 0.2472], ["N", 0.6667, 0.1667, 0.2472], ["N", 0.8333, 0.5, 0.2472], ["N", 0.0, 0.8333, 0.2472], ["N", 1.0, 0.3333, 0.2472], ["H", 0.3333, 1.0, 0.2701], ["H", 0.1667, 0.1667, 0.2701], ["H", 0.3333, 0.5, 0.2701], ["H", 0.5, 0.8333, 0.2701], ["H", 0.6667, 0.6667, 0.2701], ["H", 0.6667, 0.1667, 0.2701], ["H", 0.8333, 0.5, 0.2701], ["H", 0.0, 0.8333, 0.2701], ["H", 1.0, 0.3333, 0.2701], ["Zr", 0.6679, 0.6536, 0.8154], ["O", 0.6343, 0.028, 0.8494], ["O", 0.6118, 0.5588, 0.915], ["O", 0.5445, 0.5093, 0.6713], ["Zr", 0.3663, 0.8724, 0.8103], ["Zr", 0.1169, 0.1412, 0.8076], ["N", 0.4174, 0.682, 0.9019], ["O", 0.4655, 0.934, 0.9569], ["Zr", 0.2908, 0.5399, 0.814], ["N", 0.4769, 0.5887, 0.7926], ["O", 0.0367, 0.1897, 0.9024], ["N", 0.9988, 0.5172, 0.6752], ["O", 0.712, 0.3957, 0.7236], ["O", 0.1717, 0.7097, 0.7179], ["Al", 0.1697, 0.5008, 0.9459], ["O", 0.3289, 0.2571, 0.7294], ["O", 0.094, 0.9882, 0.7789], ["O", 0.3107, 0.5655, 0.7362], ["O", 0.3377, 0.1847, 0.6711], ["Zr", 0.3312, 0.9838, 0.9348], ["O", 0.0134, 0.4885, 0.9616], ["O", 0.4813, 0.14, 0.9089], ["N", 0.8248, 0.2432, 0.8977], ["N", 0.472, 0.0663, 0.786], ["Zr", 0.2259, 0.9704, 0.8645], ["N", 0.574, 0.5638, 0.7348], ["N", 0.7498, 0.8662, 0.8353], ["Zr", 0.0197, 0.7153, 0.6922], ["O", 0.8772, 0.7176, 0.7231], ["Zr", 0.9347, 0.9108, 0.7494], ["Zr", 0.7581, 0.5876, 0.8806], ["O", 0.1641, 0.0017, 0.9098], ["O", 0.7355, 0.8571, 0.7261], ["N", 0.2383, 0.4542, 0.8581], ["N", 0.1829, 0.7938, 0.8394], ["N", 0.6097, 0.4375, 0.7886], ["Zr", 0.5958, 0.0555, 0.7512], ["O", 0.103, 0.4866, 0.9101], ["O", 0.175, 0.3479, 0.9584], ["O", 0.1448, 0.8399, 0.9583], ["O", 0.8402, 0.189, 0.6672], ["N", 0.0113, 0.5146, 0.8593], ["Zr", 0.0231, 0.3339, 0.8689], ["Zr", 0.8262, 0.3363, 0.6953], ["Al", 0.643, 0.6383, 0.9497], ["O", 0.6732, 0.3185, 0.843], ["O", 0.8702, 0.8179, 0.892], ["Al", 0.9053, 0.866, 0.8517], ["N", 0.0838, 0.0109, 0.8447], ["O", 0.4151, 0.0877, 0.8473], ["O", 0.5175, 0.4771, 0.9646], ["O", 0.1069, 0.5273, 0.8009], ["O", 0.6114, 0.7747, 0.9597], ["O", 0.9498, 0.6004, 0.7745], ["Zr", 0.156, 0.1403, 0.6986], ["O", 0.1227, 0.962, 0.7215], ["Zr", 0.1706, 0.1786, 0.9321], ["Zr", 0.9825, 0.8295, 0.9309], ["Zr", 0.8188, 0.0271, 0.6948], ["N", 0.5793, 0.6011, 0.8589], ["Zr", 0.9994, 0.6207, 0.8242], ["O", 0.8268, 0.1715, 0.959], ["O", 0.2051, 0.3519, 0.7882], ["O", 0.6574, 0.3081, 0.6696], ["N", 0.9861, 0.0077, 0.9524], ["O", 0.6913, 0.8375, 0.6695], ["O", 0.3213, 0.6522, 0.9591], ["O", 0.2216, 0.8433, 0.7747], ["N", 0.3319, 0.685, 0.6729], ["Zr", 0.5229, 0.3329, 0.9316], ["Zr", 0.9363, 0.2347, 0.7539], ["O", 0.6883, 0.3862, 0.8991], ["Zr", 0.2915, 0.0469, 0.7597], ["Zr", 0.4095, 0.404, 0.7675], ["Zr", 0.3701, 0.8722, 0.6939], ["O", 0.2689, 0.846, 0.8986], ["O", 0.9589, 0.1963, 0.8342], ["Zr", 0.7696, 0.0478, 0.8139], ["O", 0.6145, 0.9115, 0.7813], ["N", 0.3984, 0.7449, 0.8422], ["Zr", 0.2268, 0.6653, 0.8749], ["O", 0.5104, 0.998, 0.6668], ["O", 0.817, 0.7001, 0.9613], ["Zr", 0.6311, 0.1873, 0.8752], ["N", 0.345, 0.1651, 0.9565], ["O", 0.344, 0.714, 0.7824], ["N", 0.45, 0.0924, 0.7241], ["N", 0.7743, 0.1575, 0.7232], ["Zr", 0.4086, 0.5054, 0.8857], ["O", 0.0187, 0.4251, 0.7326], ["O", 0.6976, 0.3565, 0.9572], ["Zr", 0.5213, 0.7224, 0.754], ["Zr", 0.6853, 0.6736, 0.6955], ["Zr", 0.8377, 0.0861, 0.9225], ["Zr", 0.7538, 0.5496, 0.7561], ["Zr", 0.5191, 0.2401, 0.8105], ["O", 0.1828, 0.8552, 0.6684], ["Zr", 0.8729, 0.4227, 0.9248], ["O", 0.9921, 0.0265, 0.6694], ["O", 0.6428, 0.9292, 0.9098], ["O", 0.9158, 0.621, 0.9138], ["Zr", 0.1491, 0.6349, 0.7609], ["O", 0.3534, 0.3194, 0.9076], ["O", 0.4879, 0.8645, 0.7286], ["Al", 0.4864, 0.7948, 0.9364], ["O", 0.1753, 0.3431, 0.675], ["O", 0.8461, 0.6794, 0.6676], ["N", 0.3314, 0.2089, 0.793], ["O", 0.9255, 0.069, 0.7828], ["Zr", 0.5799, 0.8203, 0.8664], ["N", 0.991, 0.1131, 0.7254], ["O", 0.7715, 0.1926, 0.782], ["Zr", 0.5007, 0.2744, 0.7024], ["N", 0.8531, 0.6767, 0.8401], ["O", 0.7883, 0.7451, 0.7768], ["Zr", 0.1965, 0.5193, 0.6973]]}, "definitions": "The barrier for holes is the channel's valence edge less the insulator's, and that for electrons is the insulator's conduction edge less the channel's. By our own rule, the glass's valence edge passes over one filled level for every 20 anions, which in oxides usually puts it 0.2 to 0.7 eV under the highest, and with nitrogen can put it further. Its conduction edge passes over up to as many empty levels that are spread over fewer than ten atoms.", "run_times": ["r²SCAN and HSE06 on the channel's crystal (4 atoms): 11 s on 16 vCPUs (Intel Xeon).", "melt, quench and vibrations of the glass with PET-MAD, 6 runs (105 atoms): 1,179 to 2,514 s each on 4 vCPUs (AMD EPYC, Intel Xeon).", "r²SCAN relaxation of the glass in the DFT code, 6 runs (105 atoms): 302 to 735 s each on 16 vCPUs (AMD EPYC, Intel Xeon).", "levels of the glass in the DFT code, once with HSE06 and twice with dielectric-dependent PBE0, 6 runs (105 atoms): 229 to 578 s each on 16 vCPUs (AMD EPYC, Intel Xeon).", "melt and quench of the insulator on the channel with PET-MAD, 10 runs (284 atoms): 726 to 1,392 s each on 16 vCPUs (AMD EPYC, Intel Xeon).", "r²SCAN relaxation of the stack in the DFT code, 10 runs (374 atoms): 342 to 961 s each on 16 vCPUs (AMD EPYC, Intel Xeon)."]}